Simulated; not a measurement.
{"formula": "SnSeS", "space_group": "P3m1", "property": "point defect", "of": {"defect": "Se vacancy"}, "method": {"name": "DD-RSH-CAM supercell at one k-point, with the atoms held where r²SCAN+rVV10 left them after a search in PBEsol, and corrected for its size", "program": "VASP 6.6.1, with our DFT code for the band gap and the permittivities, and pydefect 0.10.1 for the correction", "known_error": "Seven anion vacancies' levels were 0.2 eV from measured ones on average."}, "notes": ["Charges from +2 to 0 were calculated, in a supercell of 54 atoms whose images lie 11.2 Å apart. There, at one mean-value k-point, away from Γ, VASP relaxed seven defect structures with PBEsol, and then, with r²SCAN+rVV10, the best at each charge that the defect held. A relaxation stops, often at its first step in the second functional, once it is predicted to gain under 4 meV more in the first or 8 meV in the second, and that gain is counted. One that runs out of steps may have up to 50 meV left. The size correction (after Kumagai and Oba) uses a static permittivity of 6.7 to 19.0 by axis.", "VASP then ran DD-RSH-CAM on four of the defect's structures and on the perfect cell, with the atoms held. Those are the states that were stable in r²SCAN or might become so, and the hybrid hasn't tested any other charge. The valence-band top is the perfect cell's highest level, moved by r²SCAN's step from its k-point to the true top, and the gap of 1.9 eV is DD-RSH-CAM's by our DFT code. These values leave out spin–orbit coupling, which narrows the ground state's gap by 0.12 eV. DD-RSH-CAM's share of exact exchange falls from 100% at short range to 13% at long range, which is the inverse of the crystal's electronic permittivity, and is half way between at 0.4 Å.", "The remaining notes are on the crystal's structure and ground state.", "The gap in r²SCAN+rVV10 is typically 20 to 30% too narrow, by our tests.", "With spin–orbit coupling a gap in r²SCAN+rVV10 is usually too narrow, so it needn't be nearer the real one than the gap without."], "caution": "Some of these results are doubtful; see the notes after them.", "values": {"host_band_gap_eV": 1.87, "stable_charges": [2, 1, 0], "further_charges_may_be_stable": true, "transition_levels": [{"charges": "+2/+1", "above_valence_band_eV": 1.18, "below_conduction_band_eV": 0.69}, {"charges": "+1/0", "above_valence_band_eV": 1.25, "below_conduction_band_eV": 0.62}]}, "structure": {"cell": {"a": 3.744, "c": 6.097}, "sites": [["Sn", "1a", 0, 0, 0], ["Se", "1b", "1/3", "2/3", 0.2611], ["S", "1c", "2/3", "1/3", 0.7624]], "relaxed_in": "r²SCAN+rVV10", "starting_structure": "a calculated one from the Materials Project"}, "ground_state": {"method": "r²SCAN+rVV10", "program": "our DFT code", "energy_above_hull_meV_per_atom": 14, "magnetic_order": "none"}, "notes_on_the_results": {"notes": ["As the Fermi level rises through the gap, the defect's charge goes from +2 to +1, then 0. (+2/+1) lies 1.18 eV above the valence-band top and 0.69 eV below the conduction-band bottom. (+1/0) lies 1.25 eV above the valence-band top and 0.62 eV below the conduction-band bottom. No negative state was found to be stable in the gap.", "Counting from the valence-band top, the study from r²SCAN+rVV10's energies, in HSE06's gap of 1.6 eV, has (+2/+1) at 0.85 eV; (+1/0) unsettled at 1.06 eV. That puts (+2/+1) 0.77 eV below HSE06's conduction-band bottom. That study's energy at a charge of +1 isn't plain r²SCAN's, whose self-interaction tends to spread a carrier. The trapped electron's energy is taken from its orbital, as calculated in the same structure without that carrier. Not all of that study's levels are settled.", "At a charge of +2, its 3 nearest Sn (at first 2.68 Å away) move about 0.25 Å outwards. At a charge of +1, with one unpaired electron and 60% of the atoms' spin on one Sn and two S, its 3 nearest Sn (at first 2.68 Å away) move by up to 0.3 Å outwards. At a charge of 0, its 3 nearest Sn (at first 2.68 Å away) move by up to 0.3 Å outwards and 0.4 Å inwards.", "With self-interaction taken out, the study in r²SCAN traps an electron 0.77 eV from the conduction-band bottom, at a charge of +1. Methods can differ by half an eV or more on such a carrier, even on one structure.", "No run was made at a negative charge, since the search stops where PBEsol shows no level of the defect's own for more electrons, so such a state isn't ruled out.", "The charge +1 is stable by only 0.04 eV, which is within this method's error, so it may not be stable at all.", "The remaining notes are on the crystal's structure and ground state.", "Another structure of this formula, one from OQMD in space group Pmn2_1, lies 9 meV per atom below the crystal."]}, "run_times": {"this_property": ["Our DFT code, r²SCAN DFPT permittivity and Born charges with their ground state (3 atoms, 243 k-points, further k-points of its own for the field's response): 26 s on 4 vCPUs (Intel Xeon).", "Our DFT code, RPA@r²SCAN dielectric matrix at one q-point with its ground state (3 atoms, 9 k-points, 664 empty bands, 150 eV screening cutoff): 12 s on 4 vCPUs (Intel Xeon).", "Our DFT code, DD-RSH-CAM single point (3 atoms, 243 k-points): 24 s on 16 vCPUs (Intel Xeon).", "Our DFT code, DD-RSH-CAM's screened stand-in single point with band energies (3 atoms, 243 k-points, bands at 5 k-points): 38 s on 16 vCPUs (Intel Xeon).", "Our DFT code, r²SCAN single point, 2 runs (3 atoms): 6 s (144 k-points) and 11 s (600 k-points) on 4 vCPUs (AMD EPYC).", "Our DFT code, r²SCAN single point with band energies, 3 runs (3 atoms, 144 k-points): from 6 s (bands at 35 k-points) to 8 s (bands at 127 k-points) on 4 vCPUs (AMD EPYC), summing to 20 s.", "Our DFT code, HSE06 single point with band energies (3 atoms, 243 k-points, bands at 5 k-points): 41 s on 16 vCPUs (Intel Xeon).", "Our DFT code, r²SCAN single point with band energies (3 atoms, 288 k-points, bands at 4 k-points): 4 s on 4 vCPUs (Intel Xeon).", "Our DFT code, r²SCAN DFPT Γ-point phonons, permittivity and Born charges with their ground state (3 atoms, 243 k-points, further k-points of its own for the field's response): 44 s on 4 vCPUs (Intel Xeon).", "pydefect, finite-size charge corrections, 12 runs: 2 to 5 s each on 4 vCPUs, summing to 34 s.", "Its runs, timed or not, include those on the perfect crystal, and the semilocal search for the defect's structures."]}}